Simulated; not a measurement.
{"formula": "MnTiO4", "space_group": "Cccm", "property": "orbital make-up of the electronic states", "method": {"name": "r²SCAN+U (U = 1.7 eV on Mn and 1.4 eV on Ti), with Löwdin's projections of the states", "program": "our DFT code", "known_error": "In our tests on eleven compounds of Cr to Ni, VASP's U, which acts on other orbitals than our DFT code's, gave the d states 1 to 9 points more of the valence edge, in one made the lowest empty state another band's, and moved the d states' centre up by up to 0.4 eV and the anion's p down by up to 0.6 in the five where those were compared, while another choice of orbitals often changes a share by 10 to 60% of itself."}, "notes": ["Our DFT code projects the states on free atoms' orbitals, made orthogonal by Löwdin's method, and our own script averages over energy, so counts and shares are approximate.", "A shell's centre is the mean energy of the middle 80% of its filled states, over all its element's atoms, and its marks are the means around their 10% and 90% points. Its count includes its share of the bonds, so a formally empty shell has one too.", "What a shell has below the lowest energy that is counted, as in the 2s bands of N, O and F, is left out, so its count can be short.", "Energies are from the valence-band top, and states are counted down to −12 eV. A shell may have gaps between its marks, so its centre is a mean and needn't be a level. Weight in a distant band can pull a mark far out, and the centre too.", "The U lowers the filled states of the shell that it acts on and raises the empty ones, so these figures depend on its size.", "The shares of the highest filled and the lowest empty state are means over any states that are degenerate with them. Those within 0.3 eV can differ, since a flatter band nearby can outweigh that state.", "The rest of the states lies in shells that aren't named, such as most elements' outer s, or in no orbital, as between the atoms. Most metals' empty p shells aren't projected on, so their neighbours' counts and shares take in part of that weight.", "The remaining notes are on the crystal's structure and ground state.", "In our tests on oxides, the gap in r²SCAN with a U missed measured ones by 0.5 eV on average, and was about as often too wide as too narrow.", "r²SCAN+U can choose the wrong magnetic order, or give one to a crystal that really has none."], "structure": {"cell": {"a": 5.385, "b": 8.671, "c": 5.618}, "sites": [["Mn", "4a", 0, 0, 0.25], ["Ti", "4e", 0.25, 0.25, 0], ["O", "8h", 0, 0.2192, 0.25], ["O", "8l", 0.2335, 0.0225, 0]], "relaxed_in": "r²SCAN+U (U = 1.7 eV on Mn and 1.4 eV on Ti)", "starting_structure": "a calculated one from the Open Quantum Materials Database"}, "values": {"filled_shells": {"Mn 3d": {"electrons_per_atom": 4.8, "centre_eV": -4.03, "lower_mark_eV": -6.0, "upper_mark_eV": -1.3}, "Ti 3d": {"electrons_per_atom": 1.8, "centre_eV": -3.7, "lower_mark_eV": -5.3, "upper_mark_eV": -1.7}, "O 2p": {"electrons_per_atom": 4.9, "centre_eV": -2.95, "lower_mark_eV": -5.1, "upper_mark_eV": -0.9}}, "shares_within_0.3_eV_of_the_valence_band_top_percent": {"O 2p": 89, "Mn 3d": 9, "Ti 3d": 1, "the rest": 1}, "shares_within_0.3_eV_of_the_conduction_band_bottom_percent": {"Mn 3d": 42, "Ti 3d": 30, "O 2p": 24, "the rest": 4}, "shares_of_the_highest_filled_state_percent": {"O 2p": 92, "Mn 3d": 7}, "shares_of_the_lowest_empty_state_percent": {"Mn 3d": 50, "O 2p": 28, "Ti 3d": 14, "the rest": 7}}, "ground_state": {"method": "r²SCAN+U", "program": "our DFT code", "energy_above_hull_meV_per_atom": 84, "magnetic_order": "antiferromagnetic"}, "notes_on_the_results": {"notes": ["The remaining notes are on the crystal's structure and ground state.", "The crystal's relaxation began in space group C2/c with 12 atoms in the primitive cell, and ended within 0.03 Å of the higher symmetry of space group Cccm.", "Another structure of this formula, one from Alexandria in space group P2_1/c, lies 65 meV per atom below the crystal."]}, "run_times": {"this_property": ["Our DFT code, r²SCAN+U single point with density of states (24 atoms, 75 k-points, 770-point k-mesh for the density of states, spin-polarised): 95 s on 16 vCPUs (Intel Xeon)."]}}